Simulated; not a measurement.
{"material": "amorphous In₆₆Al₂₀Zn₁₄ oxide", "family": "amorphous oxide semiconductors", "design": {"base": "In", "second": "Zn", "second_percent": 14, "third": "Al", "third_percent": 20, "fourth": null, "fourth_percent": 0}, "nominal_atomic_percent": {"Al": 8.23, "In": 27.16, "O": 58.85, "Zn": 5.76}, "method": "One cell of this glass, which learned potentials quenched from the melt and DFT then relaxed. One cell's values scatter about the glass's. Springs kept the hot anions from pairing. So fast a quench leaves more disorder than a real glass has, and the composition may really crystallise or unmix. VASP then calculated the cells in r²SCAN+rVV10 at one k-point, without spin. A cell counts as relaxed if no force is over 0.15 eV/Å. A learned potential proposes how the ions follow a strain or a field, and directions in which it slides are pinned. That can leave one cell's modulus a fifth too high. The moduli are Voigt's averages, an upper bound. Neighbours are counted within 1.32 times the cation's usual distance to its three nearest anions, and their means are over the cations. The mean bond length averages each kind of bond's median. The formation energy is from the elements' crystals and molecules, whose runs had their own cutoff and k-meshes, with no correction. The electrons' responses are plain r²SCAN's. The spectrum is of independent electrons on a finer mesh, with the empty bands raised by HSE06's shift. Tauc's line is fitted where α is 30,000 to 200,000 per cm, and no gap is given where it ends well below the cells' lowest transitions. The index is at 633 nm, from ε∞ in a finite field, with that spectrum's dispersion.", "check_against_measurements": {"summary": "Against measurements on dense films and bulk glasses of oxides and oxynitrides, this method's mean error, and its root-mean-square error in a change, were: density 1% low and 5% (45 cases); Young's modulus 18% low and 21% (29 cases); index 1% high and 3% (34 cases); dielectric constant κ 3% low and 37% (76 cases); Tauc gap 13% low and 23% (31 cases, and 1 with no value). Over amorphous materials of all sorts, they were 1% high and 2% for 50 bond lengths, and 1% high and 13% for 53 coordination numbers. No formation energy or thermal conductivity was compared.", "properties": {"density": {"bar": "met", "least_change_taken_as_resolved": "12%"}, "Young's modulus": {"bar": "missed, with an error in a change of 21% (23% among films), against a bar of 11% and 64% for predicting no change", "least_change_taken_as_resolved": "26%"}, "refractive index": {"bar": "missed, with an error in a change of 4.1% among films, against a bar of 3.5% and 19% for predicting no change", "least_change_taken_as_resolved": "7%"}, "dielectric constant κ": {"bar": "missed, with an error in a change of 37% (45% among films), against a bar of 15% and 90% for predicting no change", "least_change_taken_as_resolved": "57%"}, "mean bond length": {"bar": "missed, with an error in a change of 2.7% among films, against a bar of 2% and 22% for predicting no change", "least_change_taken_as_resolved": "4%"}, "mean coordination number": {"bar": "missed, with an error in a change of 13% (15% among films), against a bar of 10% and 69% for predicting no change", "least_change_taken_as_resolved": "17%"}}}, "atoms_in_the_cell": {"Al": 9, "In": 27, "O": 59, "Zn": 5}, "density_g_per_cm3": 6.038, "youngs_modulus_gpa": 88.124, "mean_coordination": 5.146, "mean_bond_length_angstrom": 2.066, "formation_energy_ev_per_atom": -2.075, "bulk_modulus_gpa": 100.478, "shear_modulus_gpa": 32.546, "failures": [], "structure_from_the_learned_potential": {"cubic_cell_side_angstrom": 10.864, "positions_angstrom": {"Al": [[4.021, 9.948, 9.25], [10.441, 5.481, 2.073], [3.692, 2.032, 8.366], [0.731, 0.3, 1.004], [7.297, 10.825, 9.785], [8.093, 1.093, 4.594], [0.989, 7.922, 3.163], [3.511, 1.597, 0.384], [10.813, 10.249, 5.274]], "In": [[6.967, 7.259, 2.116], [3.265, 10.864, 6.413], [7.227, 5.762, 7.701], [6.111, 9.516, 4.446], [8.468, 2.718, 8.692], [6.356, 10.568, 1.534], [1.992, 7.12, 0.01], [5.195, 4.559, 10.662], [9.023, 3.649, 5.596], [0.144, 2.195, 3.59], [10.361, 5.894, 8.398], [9.792, 8.505, 10.582], [3.527, 9.365, 1.519], [3.739, 3.402, 2.919], [1.49, 5.462, 5.182], [1.264, 8.191, 7.308], [0.651, 3.585, 0.022], [6.954, 4.294, 3.258], [8.246, 9.078, 7.318], [2.939, 5.144, 8.449], [4.524, 3.845, 5.893], [4.784, 7.665, 7.034], [3.959, 6.921, 3.67], [9.304, 6.986, 4.84], [0.529, 0.232, 8.511], [8.127, 5.133, 0.034], [8.699, 2.29, 1.431]], "O": [[0.165, 10.331, 10.43], [2.553, 4.178, 6.61], [8.718, 5.846, 1.926], [10.569, 8.861, 4.183], [4.32, 0.485, 1.499], [7.226, 0.135, 3.377], [3.519, 5.846, 10.313], [2.529, 7.547, 2.084], [6.933, 4.329, 9.303], [2.245, 9.87, 8.112], [8.961, 4.464, 7.554], [0.247, 6.487, 6.505], [7.349, 10.385, 5.971], [10.6, 3.683, 2.092], [10.488, 9.654, 6.943], [10.271, 1.885, 7.985], [3.886, 0.843, 9.666], [5.382, 8.828, 2.37], [0.2, 3.562, 5.304], [2.12, 7.583, 4.623], [2.937, 7.009, 7.538], [3.314, 8.823, 10.42], [4.016, 3.2, 0.924], [10.28, 0.941, 1.959], [7.621, 0.842, 0.393], [7.995, 8.9, 1.063], [7.079, 1.21, 8.622], [8.451, 2.618, 3.546], [6.506, 7.711, 8.192], [7.651, 2.174, 5.974], [10.744, 8.148, 1.64], [2.206, 2.141, 3.373], [4.728, 9.792, 7.605], [4.076, 3.517, 9.098], [2.115, 1.581, 7.732], [9.41, 3.334, 10.52], [5.303, 5.43, 6.954], [4.601, 1.838, 6.85], [9.833, 0.733, 4.766], [5.39, 3.162, 4.151], [4.308, 10.638, 4.615], [8.925, 6.652, 9.702], [5.568, 5.849, 2.807], [0.58, 7.58, 9.3], [0.112, 6.237, 3.581], [7.907, 8.182, 3.795], [3.22, 4.985, 4.125], [8.524, 9.688, 9.24], [5.23, 7.775, 5.075], [6.994, 3.696, 1.236], [1.755, 10.273, 2.155], [6.351, 6.426, 0.209], [0.932, 4.37, 8.886], [1.573, 10.812, 5.214], [0.645, 5.598, 0.657], [1.698, 1.721, 0.333], [5.807, 9.871, 10.173], [8.074, 5.253, 4.764], [8.631, 7.161, 6.788]], "Zn": [[0.888, 3.011, 7.197], [6.34, 8.015, 10.076], [6.345, 0.988, 6.869], [9.245, 9.159, 2.625], [2.75, 0.314, 3.62]]}}, "structure_relaxed_by_dft": {"cubic_cell_side_angstrom": 10.826, "positions_angstrom": {"Al": [[4.332, 9.955, 9.388], [10.428, 5.419, 2.119], [3.66, 1.969, 8.411], [0.727, 0.298, 0.996], [7.426, 10.785, 9.831], [7.908, 1.097, 4.636], [0.946, 8.004, 3.131], [3.504, 1.616, 0.478], [10.684, 10.319, 5.204]], "In": [[6.866, 7.188, 2.124], [3.141, 0.035, 6.355], [7.256, 5.736, 7.614], [6.049, 9.443, 4.463], [8.456, 2.723, 8.693], [6.328, 10.512, 1.545], [2.02, 7.087, 10.78], [5.197, 4.564, 10.538], [8.941, 3.535, 5.584], [0.287, 2.04, 3.652], [10.353, 5.934, 8.328], [9.879, 8.432, 10.528], [3.484, 9.324, 1.505], [3.764, 3.663, 2.854], [1.386, 5.147, 5.106], [1.335, 8.09, 6.698], [0.682, 3.574, 0.03], [6.901, 4.285, 3.277], [8.26, 9.045, 7.253], [2.91, 5.096, 8.315], [4.695, 3.673, 6.048], [4.759, 7.68, 7.163], [3.878, 7.024, 3.728], [9.246, 6.931, 4.791], [0.47, 0.077, 8.402], [8.124, 5.094, 0.067], [8.716, 2.31, 1.522]], "O": [[0.181, 10.299, 10.378], [2.628, 4.04, 6.474], [8.701, 5.812, 1.979], [10.461, 8.909, 4.143], [4.315, 0.486, 1.577], [7.143, 0.1, 3.387], [3.521, 5.838, 10.17], [2.469, 7.556, 2.063], [6.956, 4.311, 9.248], [2.052, 9.707, 7.702], [8.994, 4.427, 7.518], [0.264, 6.323, 6.371], [7.298, 10.349, 5.947], [10.568, 3.627, 2.194], [10.344, 9.61, 6.807], [10.177, 1.779, 7.954], [3.954, 0.853, 9.741], [5.301, 8.758, 2.423], [0.165, 3.409, 5.33], [2.067, 7.924, 4.62], [2.908, 6.915, 7.369], [3.317, 8.875, 10.338], [4.03, 3.241, 0.879], [10.258, 0.893, 2.011], [7.713, 0.809, 0.488], [7.903, 8.797, 1.02], [7.11, 1.173, 8.665], [8.269, 2.617, 3.589], [6.56, 7.709, 8.161], [7.404, 2.203, 6.001], [10.674, 8.208, 1.639], [2.308, 2.27, 3.234], [4.704, 9.82, 7.667], [4.108, 3.513, 8.967], [2.076, 1.509, 7.838], [9.418, 3.315, 10.523], [5.323, 5.395, 6.964], [4.55, 1.716, 6.891], [9.647, 0.817, 4.794], [5.291, 3.204, 4.156], [4.244, 10.563, 4.638], [8.875, 6.642, 9.685], [5.443, 5.796, 2.847], [0.608, 7.54, 9.247], [0.129, 6.275, 3.579], [7.819, 8.126, 3.786], [2.903, 5.213, 3.804], [8.543, 9.573, 9.223], [5.164, 7.746, 5.173], [6.978, 3.676, 1.248], [1.762, 10.278, 2.163], [6.343, 6.383, 0.211], [0.933, 4.333, 8.819], [1.413, 0.298, 5.053], [0.658, 5.565, 0.69], [1.701, 1.72, 0.351], [5.937, 9.833, 10.222], [8.008, 5.212, 4.829], [8.708, 7.116, 6.79]], "Zn": [[0.851, 2.913, 7.24], [6.843, 7.978, 10.061], [6.269, 0.836, 6.988], [9.14, 9.157, 2.6], [2.886, 0.466, 3.515]]}}, "run_times": ["melt and quench on the learned potential PET-MAD-S 1.6 (with VASP's single points, to correct its pressure), 6 runs (100 to 102 atoms): 2,300 to 5,497 s each on 16 vCPUs (AMD EPYC, Intel Xeon).", "r²SCAN+rVV10 relaxation in VASP, 6 runs (100 to 102 atoms): 654 to 9,334 s each on 16 vCPUs (AMD EPYC).", "r²SCAN response to a field in VASP, 4 runs (102 atoms): 2,321 to 3,617 s each on 16 vCPUs (AMD EPYC).", "r²SCAN+rVV10 force constants in VASP, 4 runs (102 atoms): 1,270 to 2,059 s each on 16 vCPUs (AMD EPYC, Intel Xeon).", "r²SCAN+rVV10 elastic constants in VASP, 6 runs (100 to 102 atoms): 2,160 to 4,582 s each on 16 vCPUs (AMD EPYC).", "HSE06 levels in VASP, 4 runs (102 atoms): 201 to 423 s each on 16 vCPUs (AMD EPYC).", "r²SCAN optical spectrum in VASP, 4 runs (102 atoms): 1,403 to 2,314 s each on 16 vCPUs (AMD EPYC, Intel Xeon)."]}